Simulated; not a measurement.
{"formula": "MnCr3O8", "space_group": "Cmc2_1", "property": "effective masses", "method": {"name": "r²SCAN+U without spin–orbit coupling or phonons, as the bare bands' conductivity masses, averaged over each edge's carriers at 300 K", "program": "The DFT code and BoltzTraP2 26.3.1"}, "notes": ["A carrier's mass is the harmonic mean over directions.", "The distance to the next band is the least at one k-point, among the states within 0.1 eV of the edge.", "A density-of-states mass is that of one band with both spins which would hold as many carriers.", "The moments are held in their order, which a real crystal may have lost at 300 K. Another order, even of nearly the same energy, can halve or double a heavy mass.", "These masses can depend strongly on the U, and with the same U two codes differed by a quarter in one of our tests. Real carriers in such a crystal may hop as small polarons, which are left out.", "Coordinates of k are in the reciprocal axes of the conventional cell.", "The remaining notes are on the crystal's structure and ground state.", "In our tests on oxides, the gap in r²SCAN with a U missed measured ones by 0.5 eV on average, and was about as often too wide as too narrow.", "r²SCAN+U can choose the wrong magnetic order, or give one to a crystal that really has none."], "caution": "Some of these results are doubtful; see the notes after them.", "values": {"electron_mass_mₑ": 7.0, "electron_masses_by_direction_mₑ": {"along b": 6.0, "along a": 6.7, "along c": 8.6}, "electron_density_of_states_mass_mₑ": 5.3, "effective_density_of_conduction_states_at_300_K_per_cm3": 3.1e+20, "conduction_bottom_at": "near k = (0.17, 0, 0)", "distance_to_the_next_conduction_band_of_its_spin_eV": 0.0, "distance_to_the_conduction_bottom_of_the_other_spin_eV": 1.7, "hole_mass_mₑ": 3.8, "hole_masses_by_direction_mₑ": {"along b": 2.1, "along a": 4.2, "along c": 13}, "hole_density_of_states_mass_mₑ": 4.5, "effective_density_of_valence_states_at_300_K_per_cm3": 2.4e+20, "valence_top_at": "zone-boundary point k = (0, 1, 0)", "distance_to_the_next_valence_band_of_its_spin_eV": 0.0, "distance_to_the_valence_top_of_the_other_spin_eV": 1.17}, "structure": {"cell": {"a": 5.772, "b": 9.921, "c": 8.716}, "sites": [["Mn", "4a", 0, 0.1599, 0], ["Cr", "4a", 0, 0.3285, 0.2609], ["Cr", "8b", 0.2486, 0.4166, 0.7821], ["O", "4a", 0, 0.0246, 0.1482], ["O", "4a", 0, 0.1753, 0.386], ["O", "4a", 0, 0.3227, 0.8715], ["O", "4a", 0, 0.4968, 0.1739], ["O", "8b", 0.2143, 0.2362, 0.1372], ["O", "8b", 0.2421, 0.0785, 0.8789]], "relaxed_in": "r²SCAN+U (U = 1.7 eV on Mn and 1 eV on Cr)", "starting_structure": "a calculated one from the Materials Project"}, "ground_state": {"method": "r²SCAN+U", "program": "dft", "energy_above_hull_meV_per_atom": 121, "magnetic_order": "ferromagnetic"}, "notes_on_the_results": {"notes": ["HSE06 puts the valence top near k = (0.59, 0, 0), so the holes' masses may differ from these.", "The gap of these bands, 0.48 eV, is well under HSE06's, 2.03, but HSE06 can overstate the gaps of such compounds, so either may be the nearer.", "The real crystal may be a metal, without these band edges."], "on_the_method": {"known_error": "We have no test on magnets or on bands as narrow as its electrons' and holes', whose masses depend strongly on the functional and the U, and whose real carriers often hop as small polarons."}}, "run_times": {"this_property": ["r²SCAN+U single point with band energies, 6 runs (24 atoms, 180 k-points, spin-polarised): from 29 s (bands at 1 k-point) to 2.4 min (bands at 320 k-points) on 16 vCPUs (AMD EPYC), summing to 8.3 min.", "BoltzTraP2, band interpolation and Boltzmann transport (24 atoms, 13 bands, 350 irreducible k-points): 10 s on 4 vCPUs (AMD EPYC).", "Together these used 2.2 vCPU-hours."]}}